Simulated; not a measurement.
{"material": "amorphous SiO₂/largely crystalline HfO₂ with an oxide layer of Ca, at 3.6×10¹⁴ cations/cm²", "family": "thinner and thicker dipole layers between amorphous silica and largely crystalline hafnia", "design": {"dopant": "Ca", "codopant": null, "share": 50, "cations": 4}, "added_cations_1e14_per_cm2": {"Ca": 3.63}, "method": "Learned potentials made this structure. NEP89 quenched the two films, and PET-MAD relaxed them, and then, with every mass set to 25 u, melted the middle of the stack at 5000 K, held it at 3200 K for 4.5 ps, cooled it to 1400 K in 9 ps and then to 100 K, and relaxed it. r²SCAN at 500 eV (PAW, Γ point, dipole correction) then relaxed it for up to 12 steps, towards 0.12 eV/Å. Atoms tagged 0 stayed where the potentials put them, and those tagged 2 moved as one body. The undoped stacks' and crystalline oxides' values were calculated beforehand in the DFT code, with the same PAW files. A threshold shift is the vacuum step of a blank, which is the same stack with a layer of HfO₂, less this stack's. The blank's layer has as many cations as this one. What HSE06 adds to the blank is taken from a blank with eight. No cell was tested for whether bonds still join the silica to the hafnia.", "check_against_measurements": "At this dose the method failed its check. With La, Al and Y, mean shifts from the blank were 0.165 V off, where predicting no shift gives 0.166, though the three came out in the measured order. From the stack with no layer, which wasn't the check's zero, they were 0.05 V off. The measured values were interpolated or scaled from other doses, and the other elements and quantities are unchecked at this one. No measured shift was compared for Ca.", "limits": "There is no silicon channel, gate metal or fixed charge, and the layer was put at the interface by hand. The potentials have no explicit long-range electrostatics. PET-MAD's energies favour large dipoles more than r²SCAN's do, so it probably exaggerates differences between layers. The slab's free faces can set its gap. The melt's height is fixed by an assumed volume for each oxide, which the added thickness mostly repeats.", "note": "This is one small glass. Its step scatters from glass to glass by 0.6 to 1.2 V, depending on the layer, so only the mean of many is a prediction. A state's shares are as the DFT code divides it among the atoms, and another division would give other shares.", "zero_of_the_shifts": "The blank only adds HfO₂ to HfO₂, which should shift nothing, yet its vacuum step lies 0.21 ± 0.05 V from that of the stack with no layer, for an unknown cause. So the zero of these shifts is unsure by about that much, and those from the blank were mostly more negative than the measured ones.", "threshold_shift_of_all_cells_V": {"mean": -0.455, "standard_error": 0.08, "cells": 128, "mean_from_the_stack_with_no_layer": -0.241}, "r2SCAN": {"vacuum_step_hafnia_less_silica_eV": -0.56, "slab_gap_eV": 4.139, "highest_filled_state_shares": {"Si": 0.0, "O": 0.93, "Hf": 0.05, "Ca": 0.02}, "lowest_empty_state_shares": {"Si": 0.0, "O": 0.4, "Hf": 0.59, "Ca": 0.0}, "threshold_shift_V": -0.128, "largest_force_left_eV_per_angstrom": 0.108, "dopants": {"Ca": {"effective_coordination_number": 3.73, "oxygen_bond_angstrom": 2.275, "share_of_its_oxygens_on_Si": 0.25, "share_of_its_oxygens_on_Hf": 0.83}}, "Si_O_Si_bridges": 45, "oxygens_on_one_Si": 6, "O_O_bonds": 0}, "structure_from_the_learned_potentials": {"cell_angstrom": [10.5, 10.5, 28.0], "elements": "Si O O O O O O O O O Si O Si O O Si Si Si O O O O Si O O O O O Si O O Si O O O Si Si O O O O O O O O Si O Si O O Si Si Si O Si Si Si Si O O Si O O Si O O O Si O O Si O O O Hf Hf Hf O O Hf Hf O O O O Hf O O O Hf O O Hf O O O Hf O O Hf Hf Hf O Hf O O O O Hf O Hf O O O Hf Hf O O O O Hf O Hf O Hf O O O O Hf O O O O O O O Hf O O O O Hf Hf O Ca Ca Ca O Ca O O", "tags": "10111111100010110000100100100100111111000100100010111111100011001100011121121111111122221112121212122121122122222111212221212212122211211121122211111111", "positions_angstrom": [[6.728, 4.259, 11.751], [1.604, 3.578, 8.817], [9.126, 1.59, 9.729], [1.506, 5.453, 10.745], [0.411, 5.688, 15.332], [8.116, 9.679, 10.021], [7.721, 10.423, 12.502], [5.834, 4.734, 10.49], [5.624, 9.64, 10.86], [5.848, 6.997, 9.18], [1.526, 3.075, 7.284], [8.261, 9.441, 5.553], [9.151, 2.471, 11.053], [1.726, 1.472, 7.219], [9.809, 7.024, 12.123], [0.355, 8.28, 11.912], [8.939, 3.014, 6.199], [4.393, 4.19, 7.226], [9.164, 0.213, 7.676], [5.529, 4.785, 6.168], [3.921, 1.08, 10.56], [5.599, 0.946, 6.382], [9.341, 0.075, 6.058], [1.805, 7.65, 12.301], [7.541, 5.536, 7.737], [2.897, 3.779, 6.621], [5.016, 2.906, 15.231], [0.413, 10.182, 5.797], [8.28, 0.438, 8.996], [10.191, 3.708, 10.838], [4.138, 5.215, 8.459], [7.196, 8.347, 6.185], [2.148, 2.946, 11.275], [7.321, 7.972, 11.959], [1.411, 0.606, 10.256], [2.476, 1.329, 11.331], [1.583, 9.597, 9.659], [5.84, 3.939, 13.021], [1.435, 9.415, 8.037], [3.192, 10.084, 6.148], [8.231, 4.339, 5.496], [7.662, 3.032, 11.292], [5.116, 2.912, 7.922], [6.744, 0.899, 8.711], [8.41, 6.691, 9.906], [7.1, 5.345, 6.178], [7.702, 2.66, 7.223], [7.386, 6.855, 8.681], [3.063, 9.12, 10.17], [7.171, 6.848, 5.497], [1.253, 3.907, 10.345], [4.866, 5.832, 9.78], [9.224, 0.266, 13.111], [7.778, 5.449, 12.206], [4.343, 10.124, 9.99], [8.343, 6.776, 11.504], [7.15, 9.487, 11.318], [1.708, 10.411, 6.78], [7.702, 8.119, 7.715], [9.097, 1.572, 5.407], [6.105, 3.978, 14.651], [2.57, 5.389, 13.159], [4.488, 10.1, 8.377], [6.295, 1.896, 7.52], [0.447, 8.664, 10.341], [2.406, 0.846, 12.822], [5.653, 8.899, 6.203], [4.717, 10.113, 6.768], [10.487, 3.394, 6.71], [10.244, 9.508, 12.776], [2.51, 6.22, 11.801], [3.876, 6.419, 10.919], [4.735, 5.983, 22.592], [3.314, 4.773, 16.704], [5.046, 5.955, 17.258], [6.174, 9.486, 21.066], [9.227, 2.396, 15.752], [3.604, 9.489, 18.477], [1.123, 7.832, 16.993], [7.671, 0.533, 18.512], [2.579, 7.741, 18.447], [9.14, 0.569, 14.661], [6.399, 0.6, 16.935], [6.397, 6.037, 18.93], [2.293, 5.985, 22.541], [0.924, 2.485, 21.06], [9.986, 9.485, 22.592], [5.059, 0.736, 20.774], [1.129, 5.822, 18.693], [5.261, 2.282, 17.105], [6.807, 2.41, 18.872], [10.308, 7.735, 20.778], [5.016, 9.446, 16.841], [5.06, 7.734, 20.779], [6.35, 7.676, 16.922], [10.309, 4.236, 20.776], [10.378, 9.574, 17.337], [2.293, 2.485, 22.534], [1.282, 0.404, 16.747], [8.84, 4.233, 22.169], [6.177, 2.485, 21.071], [7.708, 4.359, 18.485], [9.986, 5.984, 22.592], [7.725, 7.766, 18.427], [3.727, 6.008, 18.871], [5.059, 4.234, 20.778], [2.335, 0.732, 20.579], [9.197, 0.97, 17.277], [0.925, 5.986, 21.066], [2.294, 9.488, 22.539], [3.587, 4.232, 22.167], [7.544, 2.488, 22.548], [7.587, 4.23, 20.585], [7.635, 3.388, 14.914], [2.562, 4.224, 18.489], [10.284, 6.187, 17.105], [7.587, 0.74, 20.585], [1.327, 2.537, 18.879], [7.586, 7.734, 20.584], [4.734, 9.484, 22.59], [3.587, 0.733, 22.164], [8.94, 9.425, 18.785], [6.174, 5.984, 21.068], [9.192, 3.966, 17.192], [3.588, 7.733, 22.168], [7.544, 9.488, 22.539], [3.794, 7.564, 16.77], [2.337, 4.236, 20.58], [1.112, 9.538, 18.952], [8.839, 7.734, 22.168], [9.988, 2.483, 22.589], [10.308, 0.734, 20.774], [9.692, 1.628, 12.317], [3.842, 2.56, 18.515], [4.735, 2.482, 22.593], [6.133, 4.186, 17.261], [3.841, 0.798, 16.683], [2.479, 0.79, 18.336], [7.544, 5.986, 22.541], [6.382, 9.431, 18.907], [9.104, 7.88, 16.769], [2.337, 7.734, 20.584], [0.924, 9.485, 21.064], [8.84, 0.734, 22.169], [0.415, 2.795, 14.927], [2.357, 1.432, 14.906], [2.542, 6.42, 15.176], [6.622, 7.649, 14.616], [5.147, 9.142, 14.97], [0.456, 4.464, 13.507], [8.86, 6.074, 18.62], [5.789, 5.55, 15.111]]}, "structure_after_r2SCAN": {"cell_angstrom": [10.5, 10.5, 28.0], "elements": "Si O O O O O O O O O Si O Si O O Si Si Si O O O O Si O O O O O Si O O Si O O O Si Si O O O O O O O O Si O Si O O Si Si Si O Si Si Si Si O O Si O O Si O O O Si O O Si O O O Hf Hf Hf O O Hf Hf O O O O Hf O O O Hf O O Hf O O O Hf O O Hf Hf Hf O Hf O O O O Hf O Hf O O O Hf Hf O O O O Hf O Hf O Hf O O O O Hf O O O O O O O Hf O O O O Hf Hf O Ca Ca Ca O Ca O O", "tags": "10111111100010110000100100100100111111000100100010111111100011001100011121121111111122221112121212122121122122222111212221212212122211211121122211111111", "positions_angstrom": [[6.706, 4.219, 11.741], [1.604, 3.578, 8.817], [9.147, 1.554, 9.748], [1.539, 5.442, 10.726], [0.567, 5.254, 15.268], [8.1, 9.64, 9.965], [7.739, 10.491, 12.384], [5.774, 4.716, 10.518], [5.609, 9.652, 10.852], [5.848, 6.997, 9.18], [1.526, 3.075, 7.284], [8.261, 9.441, 5.553], [9.164, 2.485, 11.04], [1.726, 1.472, 7.219], [9.774, 7.016, 12.107], [0.352, 8.223, 11.859], [8.939, 3.014, 6.199], [4.393, 4.19, 7.226], [9.164, 0.213, 7.676], [5.529, 4.785, 6.168], [3.9, 1.095, 10.518], [5.599, 0.946, 6.382], [9.341, 0.075, 6.058], [1.789, 7.602, 12.299], [7.541, 5.536, 7.737], [2.897, 3.779, 6.621], [5.189, 2.494, 15.184], [0.413, 10.182, 5.797], [8.28, 0.438, 8.996], [10.192, 3.718, 10.796], [4.138, 5.215, 8.459], [7.196, 8.347, 6.185], [2.093, 2.918, 11.293], [7.317, 7.992, 11.93], [1.384, 0.576, 10.241], [2.46, 1.301, 11.297], [1.579, 9.566, 9.653], [5.915, 3.687, 13.0], [1.435, 9.415, 8.037], [3.192, 10.084, 6.148], [8.231, 4.339, 5.496], [7.691, 3.078, 11.193], [5.116, 2.912, 7.922], [6.744, 0.899, 8.711], [8.399, 6.654, 9.906], [7.1, 5.345, 6.178], [7.702, 2.66, 7.223], [7.386, 6.855, 8.681], [3.061, 9.121, 10.174], [7.171, 6.848, 5.497], [1.247, 3.911, 10.336], [4.86, 5.837, 9.778], [9.237, 0.238, 13.024], [7.65, 5.489, 12.235], [4.333, 10.127, 9.986], [8.31, 6.766, 11.505], [7.143, 9.492, 11.276], [1.708, 10.411, 6.78], [7.702, 8.119, 7.715], [9.097, 1.572, 5.407], [6.25, 3.608, 14.622], [2.71, 5.324, 13.097], [4.488, 10.1, 8.377], [6.295, 1.896, 7.52], [0.469, 8.574, 10.282], [2.418, 0.802, 12.777], [5.653, 8.899, 6.203], [4.717, 10.113, 6.768], [10.487, 3.394, 6.71], [10.269, 9.516, 12.636], [2.536, 6.206, 11.79], [3.876, 6.473, 10.888], [4.923, 5.57, 22.521], [3.431, 4.423, 16.625], [5.219, 5.556, 17.186], [6.362, 9.073, 20.994], [9.412, 2.055, 15.756], [3.785, 9.075, 18.436], [1.323, 7.398, 16.92], [7.87, 0.129, 18.44], [2.762, 7.32, 18.399], [9.147, 0.366, 14.586], [6.61, 0.186, 16.86], [6.575, 5.641, 18.852], [2.481, 5.572, 22.469], [1.111, 2.072, 20.989], [10.174, 9.072, 22.52], [5.247, 0.323, 20.703], [1.298, 5.42, 18.64], [5.473, 1.871, 17.061], [6.994, 2.003, 18.785], [10.496, 7.322, 20.706], [5.196, 9.042, 16.806], [5.248, 7.321, 20.707], [6.543, 7.266, 16.828], [10.497, 3.823, 20.705], [10.57, 9.143, 17.287], [2.481, 2.072, 22.462], [1.496, -0.066, 16.676], [9.028, 3.82, 22.098], [6.365, 2.072, 20.999], [7.87, 3.983, 18.434], [10.174, 5.571, 22.52], [7.907, 7.364, 18.349], [3.91, 5.585, 18.814], [5.247, 3.82, 20.706], [2.523, 0.319, 20.507], [9.414, 0.596, 17.232], [1.112, 5.572, 20.994], [2.481, 9.075, 22.467], [3.775, 3.819, 22.095], [7.732, 2.074, 22.476], [7.775, 3.817, 20.514], [7.788, 3.062, 14.86], [2.732, 3.82, 18.413], [10.448, 5.756, 17.046], [7.775, 0.327, 20.514], [1.503, 2.116, 18.802], [7.774, 7.321, 20.513], [4.922, 9.071, 22.518], [3.775, 0.32, 22.092], [9.124, 9.017, 18.709], [6.362, 5.57, 20.996], [9.369, 3.637, 17.142], [3.776, 7.32, 22.096], [7.732, 9.075, 22.467], [3.99, 7.179, 16.739], [2.525, 3.823, 20.508], [1.295, 9.118, 18.888], [9.026, 7.321, 22.096], [10.176, 2.07, 22.518], [10.496, 0.321, 20.702], [9.714, 1.673, 12.335], [4.026, 2.177, 18.434], [4.923, 2.069, 22.521], [6.309, 3.785, 17.199], [4.05, 0.386, 16.664], [2.663, 0.377, 18.286], [7.732, 5.573, 22.469], [6.569, 9.023, 18.826], [9.302, 7.47, 16.702], [2.524, 7.321, 20.512], [1.112, 9.072, 20.993], [9.028, 0.321, 22.097], [0.656, 2.346, 15.015], [2.587, 0.993, 14.93], [2.642, 6.173, 15.183], [6.686, 7.23, 14.513], [5.261, 8.75, 14.924], [0.89, 3.906, 13.527], [9.036, 5.688, 18.576], [5.903, 5.165, 15.102]]}, "run_times": ["melt and quench of 2 cells with the learned potential PET-MAD, 64 runs (152 atoms): 1,801 to 5,402 s each on 4 vCPUs (AMD EPYC, Intel Xeon).", "r²SCAN relaxation, 128 runs (152 atoms): 85 to 883 s each on 16 vCPUs (AMD EPYC, Intel Xeon).", "HSE06 single point, 4 runs (152 atoms): 352 to 643 s each on 16 vCPUs (AMD EPYC, Intel Xeon)."]}